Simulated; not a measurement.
{"formula": "MgS", "space_group": "Fm-3m", "property": "the optical frequencies, with the atoms that move in each", "method": {"name": "lattice dynamics at Γ, starting from the crystal as relaxed in optB88-vdW", "program": "VASP 6.6.1", "run_in": "optB88-vdW", "as_run": ["VASP calculated the vibrations at Γ from displacements in optB88-vdW, for the relaxed crystal."], "in_general": "The harmonic frequencies at the zone centre of the primitive cell are calculated in the ground state's own method and magnetic order, for a metal or an insulator. They leave out the longitudinal shift, anharmonicity and the rest of the zone, so they can't show that a crystal is stable. Against 15 or more crystals' measurements, r²SCAN's and HSE06's highest frequency was typically 2 or 3% off, more if soft. Our DFT code gives the force constants, or VASP the forces on displaced atoms, from which our own scripts take them. The scripts impose the crystal's symmetry and the acoustic sum rule, and find the modes."}, "notes": ["VASP calculated the vibrations at Γ from displacements in optB88-vdW, for the relaxed crystal."], "structure": {"cell": {"a": 5.217}, "sites": [["Mg", "4a", 0, 0, 0], ["S", "4b", 0.5, 0.5, 0.5]], "relaxed_in": "optB88-vdW", "starting_structure": "a measured one from the Crystallography Open Database"}, "values": {"lowest_optical_vibration_at_Γ_in_cm⁻¹": 228, "highest_vibration_at_Γ_without_the_longitudinal_shift_in_cm⁻¹": 228}, "notes_on_the_results": {"notes": ["Optical vibrations at Γ in cm⁻¹: 228 (×3). Its kinetic energy is 57% Mg and 43% S. In a polar crystal these are the transverse frequencies.", "Each element's frequency in cm⁻¹, if one of its atoms moved in every primitive cell, all in step, with the other atoms held, as a root mean square over sites and directions: Mg 172 and S 150. That leaves out the forces between an atom and its own copies, the nearest 3.7 Å away, so an atom that moved alone could be far faster. The root mean square of all the frequencies at Γ, with the three acoustic ones as zero, is 161 cm⁻¹."]}, "run_times": {"this_calculation": ["VASP, optB88-vdW forces in one displaced cell for Γ phonons, 2 runs (2 atoms, 6×6×6 k-mesh): 13 to 21 s each on 16 vCPUs (AMD EPYC)."]}}